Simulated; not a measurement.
{"formula": "SrBi2Nb2O9", "space_group": "Cmc2_1", "property": "point defect", "of": {"defect": "Ti on Nb's site"}, "method": {"name": "r²SCAN supercell at one k-point, searched from several starting structures in PBEsol, relaxed in VASP, given its energies by single points in our DFT code, corrected for its size, and set against HSE06's band edges", "program": "VASP 6.6.1 for the supercells' structures, with our DFT code for their energies, our DFT code for the band edges and the permittivity, and pydefect 0.10.1 for the correction", "known_error": "Twenty-four acceptors' levels were 0.26 eV from measured ones on average, and mostly too deep; formation energies were 0.5 eV off for Schottky and Frenkel pairs, nearly all in halides, and a like calculation of neutral oxygen vacancies was 0.8 eV off. All those tests but the oxygen vacancies' had VASP's energies for the supercells, and not our DFT code's. The cells weren't relaxed again in our DFT code, which would usually change the energies only slightly."}, "notes": ["Charges from +3 to −1 were calculated, in a supercell of 112 atoms whose images lie 11.2 Å apart. There, at one mean-value k-point, away from Γ, VASP relaxed 15 defect structures with PBEsol, and then, with r²SCAN, the best at each charge that the defect held. A relaxation stops, often at its first step in the second functional, once it is predicted to gain under 4 meV more in the first or 8 meV in the second, and that gain is counted. One that runs out of steps may have up to 50 meV left. The size correction (after Kumagai and Oba) uses a static permittivity of 49 to 185 by axis.", "Where Ti has a partly filled d or f shell, its levels are less sure, since r²SCAN misplaces such a shell.", "This Ti has no valence electron left to give once the defect's charge is −1, so at +1 the further holes are on the host's atoms. Only the nearest neighbours are listed, so longer bonds may be left out. In such a compound of Bi and Nb, HSE06's gap may be too wide as well as too narrow, and the levels' depths err with it. The edges' error also passes into the formation energies of charged states, and of those with a shallow or localised carrier."], "caution": "Some of these results are doubtful; see the notes after them.", "structure": {"cell": {"a": 24.981, "b": 5.573, "c": 5.591}, "sites": [["Sr", "4a", 0, 0.25, 0], ["Bi", "8b", 0.1998, 0.2188, 0.078], ["Nb", "8b", 0.0835, 0.2504, 0.4966], ["O", "4a", 0, 0.297, 0.4636], ["O", "8b", 0.0675, 0.0188, 0.7378], ["O", "8b", 0.0847, 0.4754, 0.1987], ["O", "8b", 0.1567, 0.1833, 0.4613], ["O", "8b", 0.2501, 0.479, 0.2829]], "relaxed_in": "r²SCAN", "starting_structure": "a calculated one from the Materials Project"}, "values": {"host_band_gap_eV": 3.64, "stable_charges": [1, -1], "further_charges_may_be_stable": true, "transition_levels": [{"charges": "+1/-1", "above_valence_band_eV": 0.97, "below_conduction_band_eV": 2.66}], "formation_energy_with_fermi_level_at_valence_band_top_eV": {"+1": 0.27, "-1": 2.22}, "formation_energy_with_fermi_level_in_mid_gap_eV": 0.4, "growth_for_these_energies": {"favours_the_defect": "most", "chemical_potentials_from_elements_at_0_K_eV": {"Ti": -7.98, "Nb": -7.94}, "in_equilibrium_with": ["O₂ gas at 1000 K and 1 bar", "solid Bi₁₂TiO₂₀ from the Materials Project", "solid SrTiO₃ from the Materials Project", "solid Bi₃TiNbO₉ from the Materials Project"]}}, "ground_state": {"method": "r²SCAN", "program": "our DFT code", "energy_above_hull_meV_per_atom": 0, "magnetic_order": "none"}, "notes_on_the_results": {"notes": ["Aligned by the mean electrostatic potential, HSE06's valence-band top lies 0.58 eV below r²SCAN's, and its conduction-band bottom 0.26 eV above r²SCAN's, whose gap is 2.80 eV with the supercell's settings. These values leave out spin–orbit coupling, which widens the ground state's gap by 0.02 eV. Unless it is said below, a deep level stays put while those edges move, so its depth changes by that edge's shift.", "The formation energies and levels are from single points in our DFT code with r²SCAN, at the same k-point, on the structures that VASP relaxed: the perfect cell's and the defect's at charges of +3, +2, +1, 0 and −1, and also as the trapped hole distorts it. The elements' energies are our DFT code's too, as the chemical potentials are. The structures, the spins, the orbitals that decide which states count and the relaxation that follows a capture are VASP's. So are r²SCAN's own gap and band edges above.", "The level (+1/−1) takes more than one electron at once (negative U), and there the charge 0 lies 0.26 eV higher with its hole self-trapped (and its self-interaction taken out).", "At a charge of −1, it has 6 O at 1.85 to 2.14 Å, where Nb had 6 O at 1.88 to 2.12 Å. At a charge of +1, it has 6 O at 1.84 to 2.12 Å, where Nb had 6 O at 1.88 to 2.12 Å, and lies 0.3 Å off the site, and one O atom has moved 1.2 Å off its site, and two O have formed a bond of 1.51 Å.", "The following capture's numbers are only for information, and aren't settled, since one of its two states is never stable. At a charge of 0 the defect can capture an electron from the conduction-band bottom, which frees 2.92 eV. The atoms then move, by 4.1 amu^½ Å in mass-weighted distance, and give 1.09 eV to phonons, so the emission peaks at 1.83 eV. Of that relaxation, 0.27 eV is the correction for the cell's size, mostly for the ions' polarisation beyond it. The motion and its forces are only those within the cell. By the forces that set off that motion, the phonons' mean energy is 56 meV, and so the Huang–Rhys factor is 19. That makes the band 0.58 eV wide at half its height in the cold, and 0.65 eV at 300 K. The two states' parabolas cross 0.77 eV up, which is the classical barrier to capture without light. Any error in HSE06's gap passes into these energies. This capture is at the level (0/−1), 0.72 eV above the valence-band top and 2.92 eV below the conduction-band bottom. That isn't among the levels above, since the state at a charge of 0 misses being stable by 0.26 eV where it comes nearest. In that state the hole traps itself. 72% of its orbital is on one O, with 7% on another O nearby. The first O's bond to Nb, of 2.09 Å, lengthens by 0.21 Å, its bond to Ti, of 2.14 Å, lengthens by 0.07 Å, and its 4 bonds to Sr, of 2.50 to 3.02 Å, change by between −0.06 and +0.09 Å.", "These further numbers aren't settled. A state at a charge of +2 isn't counted, since this method can't put a further, loosely held hole on the same footing as the trapped first one. If it is counted, then by r²SCAN's own states, at +3, +2, +1, 0 and −1, without the trapped one, (+2/+1) lies 0.90 eV above the valence-band top.", "With the Fermi level at the valence-band top, the formation energy is 1.50 eV at a charge of 0. By these runs that charge is never stable.", "O₂ is taken as no richer than at 1000 K and 1 bar, and all else is at 0 K. With the Fermi level less than 1.42 eV below the conduction-band bottom its energy is below zero, so it would form until it had pushed the Fermi level back.", "The remaining notes are on the crystal's structure and ground state.", "Without spin–orbit coupling, a wide gap in r²SCAN of an oxide of Bi is typically within about 10% of the measured edge of absorption."]}, "run_times": {"this_property": ["Our DFT code, r²SCAN single point (28 atoms, 36 k-points): 16 s on 4 vCPUs (Intel Xeon 6975P-C).", "Our DFT code, HSE06 single point (28 atoms, 36 k-points): 2.2 min on 16 vCPUs (AMD EPYC).", "Our DFT code, HSE06 single point with band energies (28 atoms, 36 k-points, bands at 1 k-point): 3.3 min on 16 vCPUs (AMD EPYC).", "Our DFT code, r²SCAN single point with band energies (28 atoms, 72 k-points, bands at 4 k-points): 15 s on 16 vCPUs (AMD EPYC).", "Our DFT code, r²SCAN DFPT Γ-point phonons, permittivity and Born charges with their ground state (28 atoms, 48 k-points, further k-points of its own for the field's response): 3.0 min on 16 vCPUs (AMD EPYC).", "pydefect, finite-size charge corrections, 26 runs: 2 to 6 s each on 4 vCPUs, summing to 84 s.", "Our DFT code, r²SCAN single point, 7 runs (112 atoms, 1 k-point): from 46 s to 5.8 min (spin-polarised, charged cell) on 4 vCPUs (Intel Xeon), summing to 16 min.", "Our DFT code, r²SCAN single point with band energies (28 atoms, 72 k-points, bands at 14 k-points): 2.4 min on 4 vCPUs (Intel Xeon).", "Its runs, timed or not, include those on the perfect crystal, and any on an element, but not those behind its hull of competing phases."]}}